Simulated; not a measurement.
{"formula": "Ho(SeO3)Cl", "space_group": "Pnma", "property": "large polarons", "method": {"name": "r²SCAN, by Fröhlich's model and Feynman's solution of it, from the band masses, the Born charges and the vibrations at Γ", "program": "our DFT code", "known_error": "In our tests on six simple semiconductors and halides, the electrons' coupling lay within 20% of the value that follows from measurements in five (listed by Devreese, arXiv:cond-mat/0004497) and was half of it in CuCl (whose measured phonon we took from memory), and holes, edges of d or f bands and compounds of Pb, Bi or Po weren't tested; none of those tests used our PAW files with 4f in the core."}, "notes": ["Spin–orbit coupling is left out. Where an edge is made of the levels of Se, other than s levels, it can change that carrier's mass severalfold, and the other values change with the mass.", "With 4f held in the core, the band edges are those of the other electrons, and the real crystal may have a 4f level between them.", "Masses are in electron masses, at the polar phonons' energy from each band edge, and α is the Fröhlich coupling. The model leaves out short-range forces, which can trap a carrier whatever its α.", "Here k is in the reciprocal vectors of the cell that is given.", "The remaining notes are on the crystal's structure and ground state.", "Ho is calculated as trivalent, with its 4f electrons held in the core, so their moment and levels are left out. Its PAW file is pslibrary's, regenerated with an added f projector that was set by agreement with VASP.", "The gap in r²SCAN is usually too narrow, but the 4f levels that are left out, above all Pr's and Tb's, can really lie inside a wide gap, and make the real one narrower still."], "values": {"electron_frohlich_coupling": null, "electron_polaron_binding_meV": null, "electron_polaron_mass_m_e": null, "hole_frohlich_coupling": 7.06, "hole_polaron_binding_meV": null, "hole_polaron_mass_m_e": null, "mean_longitudinal_polar_phonon_meV": 44}, "structure": {"cell": {"a": 7.267, "b": 6.902, "c": 8.751}, "sites": [["Ho", "4c", 0.1023, 0.25, 0.0386], ["Se", "4c", 0.211, 0.25, 0.6327], ["Cl", "4c", 0.4344, 0.25, 0.1851], ["O", "4c", 0.2502, 0.25, 0.821], ["O", "8d", 0.1402, 0.5725, 0.0692]], "relaxed_in": "r²SCAN", "starting_structure": "a measured one from the Crystallography Open Database"}, "ground_state": {"method": "r²SCAN", "program": "our DFT code", "energy_above_hull_meV_per_atom": 0, "magnetic_order_without_4f_moments": "none"}, "notes_on_the_results": {"notes": ["ε∞ is 3.20 and ε₀ is 8.30, and 1/ε∞ − 1/ε₀, as a mean over directions, is 0.192. The longitudinal polar modes that screen most lie between 14 and 99 meV. One mean stands for them only roughly.", "Electrons, at a point near k = (0, 0.27, 0.25): the conductivity mass is 3.9, and α uses ⟨√m⟩² = 5.2. Summed over the polar modes, α is 8.20, and with a mean phonon of 44 meV the length √(ħ/2mω) is 4.1 Å. The polaron is bound by 438 meV, and its mass is 310. With the band's anisotropy, the coupling adds to the polaron's mass, to first order, as α = 12.21 would in a round band. By direction and band, the masses run from about 1.6 to 32 or more, so one mass stands for them only roughly. The polaron's binding and mass are unsure, since so strongly coupled a carrier may well trap itself and hop, which a large polaron's model doesn't describe. None of these numbers for the electrons counts as a value, since in some directions their band turns back short of the energy at which its mass is fitted, so that the fitted masses jump from one direction to the next.", "Holes, at the zone-boundary point k = (0.5, 0, 0): the conductivity mass is 3.5, and α uses ⟨√m⟩² = 3.8, over 2 bands. Summed over the polar modes, α is 7.06, and with a mean phonon of 44 meV the length √(ħ/2mω) is 4.8 Å. The polaron is bound by 359 meV, and its mass is 66. With the band's anisotropy, the coupling adds to the polaron's mass, to first order, as α = 7.86 would in a round band. The bands' mixing, which is left out, would make the polaron heavier. By direction and band, the masses run from about 1.5 to 8.8 or more, so one mass stands for them only roughly. The polaron's binding and mass count as no value, since so strongly coupled a carrier may well trap itself and hop, which a large polaron's model doesn't describe.", "Each band within 0.12 eV of an edge is calculated out to 0.4 Å⁻¹ from it, and interpolated smoothly between the calculated directions. The conductivity mass is from the carriers' mean squared speed in those bands, by Boltzmann's weights. Their kT is set to two fifths of the phonons' energy, so that a parabolic band's current would be carried at that energy.", "For the coupling and the range of masses, a band is taken as a parabola in each direction, which understates α and the polaron's mass where it flattens further out. Where it doesn't reach the phonons' energy, the parabola is fitted where it comes nearest to that, and is rough. In the coupling, a split-off band counts by its Boltzmann factor at 300 K, or is left out if it's over 0.04 eV away and flat in some direction. A polaron's mass is the conductivity mass times the factor that Feynman's whole solution gives for the ellipsoid that best fits its band."]}, "run_times": {"this_property": ["Our DFT code, r²SCAN DFPT Γ-point phonons, permittivity and Born charges with their ground state (24 atoms, 24 k-points, 96-point k-mesh for the field's response in a reduced basis): 11 min on 16 vCPUs (AMD EPYC).", "Our DFT code, r²SCAN single point with band energies, 2 runs (24 atoms, 24 k-points): 14 s (bands at 56 k-points) and 26 s (bands at 204 k-points) on 16 vCPUs (AMD EPYC).", "Our DFT code, r²SCAN single point with band energies (24 atoms, 24 k-points, bands at 1 k-point): 16 s on 4 vCPUs (AMD EPYC).", "Together these used 3.1 vCPU-hours."]}}